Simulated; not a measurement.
{"formula": "KBi(IO3)3(OH)", "space_group": "P-1", "property": "band gap", "method": {"name": "HSE06, without phonons or spin–orbit coupling, but for the values that name the coupling", "program": "dft", "known_error": "In our tests on 56 compounds of Tl, Pb or Bi, HSE06 without spin–orbit coupling missed the measured gap by 0.5 eV on average, and was usually too wide."}, "notes": ["HSE06's band edges were sought on its k-mesh, at points where the ground state's bands lie at or near their edges, and where its own levels pointed to a narrower gap. So a place that symmetry doesn't fix is usually taken from those bands, and is only rough.", "The change that spin–orbit coupling makes to the gap is from HSE06 made self-consistent with it.", "HSE06's band edges weren't searched for again with the coupling, so its gap with that may really be narrower.", "In our tests on 16 gaps under 4 eV, HSE06 with the coupling was 0.2 eV narrower than measured on average, and it can be 1 eV narrower in an ionic crystal.", "Coordinates of k are in the reciprocal axes of the conventional cell."], "caution": "The crystal's structure or ground state is in some doubt; see the notes after the results.", "structure": {"cell": {"a": 7.359, "b": 8.173, "c": 8.895, "alpha": 100.13, "beta": 93.33, "gamma": 107.84}, "sites": [["K", "2i", 0.1706, 0.1241, 0.3762], ["Bi", "2i", 0.3697, 0.0595, 0.7673], ["H", "2i", 0.1948, 0.2773, 0.6842], ["I", "2i", 0.0465, 0.7415, 0.0066], ["I", "2i", 0.2305, 0.6548, 0.4204], ["I", "2i", 0.4882, 0.607, 0.8348], ["O", "2i", 0.1271, 0.5756, 0.8924], ["O", "2i", 0.1195, 0.9155, 0.8952], ["O", "2i", 0.1429, 0.1596, 0.7018], ["O", "2i", 0.1982, 0.8453, 0.5472], ["O", "2i", 0.2357, 0.5122, 0.5526], ["O", "2i", 0.2357, 0.8231, 0.1665], ["O", "2i", 0.2791, 0.4038, 0.2192], ["O", "2i", 0.4378, 0.3219, 0.9568], ["O", "2i", 0.4876, 0.7547, 0.4093], ["O", "2i", 0.4852, 0.1787, 0.2029]], "relaxed_in": "r²SCAN", "starting_structure": "a measured one from the Crystallography Open Database"}, "values": {"band_gap_eV": 4.43, "gap_type": "direct", "valence_top_at": "near k = (0.53, −0.14, 0.06)", "conduction_bottom_at": "near k = (0.53, −0.14, 0.06)", "least_direct_gap_eV": 4.43, "band_gap_with_spin_orbit_eV": 4.05, "gap_type_with_spin_orbit": "indirect, but nearly direct", "least_direct_gap_with_spin_orbit_eV": 4.08}, "ground_state": {"method": "r²SCAN", "program": "dft", "energy_above_hull_meV_per_atom": 11, "band_gap_eV": 3.62, "band_gap_with_spin_orbit_eV": 3.29, "magnetic_order": "none"}, "notes_on_the_results": {"notes": ["The conduction bands are as low at the zone-boundary point k = (0, 0.5, 0), to within 0.01 eV.", "The remaining notes are on the crystal's structure and ground state.", "The ground state's band edges weren't searched for again with spin–orbit coupling, so its gap with that may be too wide."]}, "run_times": {"this_property": ["HSE06 single point with band energies, 2 runs (32 atoms): 30 s (8 k-points, bands at 3 k-points) and 41 s (12 k-points, bands at 10 k-points) on 16 vCPUs (AMD EPYC).", "HSE06+SOC single point with band energies (32 atoms, 8 k-points, bands at 3 k-points): 2.0 min on 32 vCPUs (AMD EPYC).", "Together these used 83 vCPU-minutes."]}}